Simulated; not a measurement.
{"formula": "AsP3", "space_group": "Cm", "property": "one free layer's structure and bands, and the energy to peel it off the crystal", "method": {"name": "r²SCAN+rVV10, with HSE06 for the gap that is marked so", "program": "dft", "known_error": "In our tests its exfoliation energies lay within the wide scatter of measurements for three crystals and 35% under the one measurement for a fourth, the gaps of 11 monolayers were on average a fifth narrower than tunnelling spectra give on a substrate (which itself narrows them), and the ionisation energies of three dichalcogenides were within 0.15 eV of the usual values on a substrate, so that with the narrow gaps their affinities came out 0.4 to 0.6 eV too large, while wide-gap BN's ionisation energy was 1.5 eV too small. Those tests were all without HSE06."}, "notes": ["A layer's two faces differ, and the crystal's layers all point one way, so the free layer's energy includes that of the field across it, which the crystal lacks.", "X lies along the layer's a, and Y along its b.", "Here k is in the reciprocal vectors of the layer's cell.", "The layer is polar, so its ionisation energies and affinities are for its lower face and then its upper one, by the heights in its structure.", "The layer's values leave out spin–orbit coupling.", "The layer was relaxed with about 14 Å of vacuum between its images, keeping its symmetry, and wasn't tested for distortions or unstable vibrations. Its cell is converged to about 0.3% by its stress, with any steps made between relaxations in fixed cells.", "The space group and the ground state are the bulk crystal's, as are the sizes of the errors in the later notes, though their warnings about the method hold for the layer too."], "caution": "Some of these results are doubtful; see the notes after them.", "structure": {"free_layer": {"layer_group_in_its_standard_setting": "pm11", "cell": {"a": 3.341, "b": 5.788, "gamma": 90.0}, "columns": ["element", "x", "y", "height_Å"], "atoms": [["As", 0.0, 0.1693, -0.667], ["P", 0.5, 0.6663, -0.529], ["P", 0.0, 0.8302, 0.666], ["P", 0.5, 0.3391, 0.667]], "relaxed_in": "r²SCAN+rVV10"}, "bulk_crystal": {"cell": {"a": 10.968, "b": 3.35, "c": 5.804, "beta": 121.92}, "sites": [["As", "2a", 0, 0, 0], ["P", "2a", 0.1423, 0, 0.8021], ["P", "2a", 0.5143, 0, 0.5098], ["P", "2a", 0.6437, 0, 0.3128]], "relaxed_in": "r²SCAN+rVV10", "starting_structure": "a calculated one from the Alexandria database"}}, "values": {"exfoliation_energy_meV_per_Å2": 15.6, "exfoliation_energy_meV_per_atom": 76, "layer_band_gap_eV": 2.02, "layer_gap_is_direct": false, "layer_least_direct_gap_eV": 2.14, "layer_valence_top_at": "a point near k = (0.12, 0.5)", "layer_conduction_bottom_at": "a point 0.7 of the way from Γ to Y", "layer_band_gap_hse06_eV": 2.54, "layer_ionisation_energy_eV": [6.02, 6.29], "layer_electron_affinity_eV": [3.99, 4.27], "layer_step_in_vacuum_level_eV": 0.27, "layer_magnetic_order": "none", "layer_thickness_between_outermost_nuclei_Å": 1.33, "layer_strain_when_freed_percent": -0.3, "layer_spacing_in_the_crystal_Å": 4.65, "shortest_contact_between_layers_Å": 3.83}, "ground_state": {"method": "r²SCAN+rVV10", "program": "dft", "energy_above_hull_meV_per_atom": 61, "magnetic_order": "none"}, "notes_on_the_results": {"notes": ["Where the edges lie is less sure than the gap, since other valleys may come close.", "In HSE06, by the DFT code, at the same positions and without spin–orbit coupling or a dipole correction, the layer's gap is 2.54 eV, indirect by 0.14 eV. The crystal's gap in HSE06 is 0.56 eV.", "The shortest contact between the crystal's layers is As–P, which may be partly a chemical bond, unlike those in the van der Waals crystals of our tests.", "The remaining notes are on the crystal's structure and ground state.", "In r²SCAN+rVV10, a gap as narrow as this crystal's is often half the real one, or less."]}, "run_times": {"this_property": ["r²SCAN+rVV10 single point, 11 runs (4 atoms): from 7 s (28 k-points, cell with vacuum) to 16 s (432 k-points) on 4 vCPUs (AMD EPYC), summing to 2.5 min.", "r²SCAN+rVV10 relaxation in a fixed cell, 4 runs (4 atoms, 54 k-points, cell with vacuum): from 11 s to 13 s (both of those: 5 steps) on 4 vCPUs (AMD EPYC), summing to 48 s.", "r²SCAN+rVV10 single point with band energies, 2 runs (4 atoms, 28 k-points, cell with vacuum): 14 s (bands at 57 k-points) and 16 s (bands at 84 k-points) on 4 vCPUs (AMD EPYC).", "HSE06 single point with band energies, 4 runs (4 atoms): from 18 s (189 k-points, bands at 11 k-points) to 31 s (30 k-points, bands at 8 k-points) on 16 vCPUs, summing to 88 s.", "Together these used 39 vCPU-minutes."]}}